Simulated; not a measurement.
{"formula": "CdIn2CrCl6", "space_group": "I4/m", "property": "relaxed structure and formation energy", "method": {"name": "r²SCAN+U+rVV10 (U = 1 eV on Cr)", "program": "dft", "known_error": "On oxides and halides with a U in our tests, it missed measured formation enthalpies by 0.03 eV per atom and volumes by 2% on average. Its competing phases and elements may have used any of our builds. Put on one zero, their energies agreed within 0.13 meV per atom in nine of ten, but about one magnetic run in fifty ended in another state."}, "notes": ["The hull is built from a list of measured and predicted phases of these elements, in the same method. Most of those were relaxed by a learned potential and then loosely by DFT, which in a few left the potential's cell as it was.", "The energies of the metals with a U, and of O₂, F₂ and Cl₂, each have a shift that is fitted to measured formation enthalpies.", "A label such as Cl1 counts that element's sites, in the structure's order.", "The formation energy is relative to hcp Cd, fcc In, Cr's fitted energy and Cl₂'s fitted energy.", "Our list of phases has no other structure of this formula, so none was compared.", "In our tests on five chlorides and bromides, the gap in r²SCAN with a U was up to 1.5 eV too narrow.", "r²SCAN+U+rVV10 can choose the wrong magnetic order, or give one to a crystal that really has none."], "caution": "Some of these results are doubtful; see the notes after them.", "values": {"formation_energy_eV_per_atom": -1.169, "energy_above_hull_meV_per_atom": 27, "band_gap_eV": 1.11, "gap_is_direct": false, "least_direct_gap_eV": 1.4, "density_g_per_cm3": 3.97, "volume_Å3_per_atom": 25.4, "magnetic_order": "ferromagnetic", "kind_of_order_is_decided_in_this_method": true, "net_moment_μB_per_formula_unit": 4.0, "dimensions_of_bonding": 3, "is_polar": false, "nearest_neighbours_Å": {"Cr–Cl": 2.39, "Cd–Cl": 2.56, "In–Cl": 3.24}, "neighbours": {"Cd": "6 Cl (2 at 2.56 and 4 at 2.64 Å) [CdCl₆ octahedron]", "In": "8 Cl (4 at 3.24 and 4 at 3.45 Å) [4 more Cl at 4.06 Å]", "Cr": "6 Cl (4 at 2.39 and 2 at 2.79 Å) [CrCl₆ octahedron, uneven bonds]", "Cl1": "1 Cd at 2.56 Å, 1 Cr at 2.79 Å (Cd–Cl–Cr 180°) and 4 In at 3.45 Å", "Cl2": "1 Cr at 2.39 Å, 1 Cd at 2.64 Å (Cr–Cl–Cd 151°) and 2 In at 3.24 Å"}, "lowest_mixture_of_other_formulas": [{"formula": "CdInCl3", "space_group": "Pnma", "share_of_atoms": 0.5, "formation_energy_eV_per_atom": -1.203, "structure_is_by_analogy": true}, {"formula": "CrCl2", "space_group": "Pnnm", "share_of_atoms": 0.3, "formation_energy_eV_per_atom": -1.346, "structure_is_from": "the Materials Project"}, {"formula": "In7Cl9", "space_group": "Pa-3", "share_of_atoms": 0.178, "formation_energy_eV_per_atom": -1.074, "structure_is_from": "the Materials Project"}, {"formula": "In", "share_of_atoms": 0.022}], "energy_above_that_mixture_meV_per_atom": 27}, "structure": {"cell": {"a": 6.89, "c": 10.701}, "sites": [["Cd", "2a", 0, 0, 0], ["In", "4d", 0, 0.5, 0.25], ["Cr", "2b", 0, 0, 0.5], ["Cl", "4e", 0, 0, 0.2397], ["Cl", "8h", 0.1999, 0.3266, 0]], "relaxed_in": "r²SCAN+U+rVV10 (U = 1 eV on Cr)", "before_relaxation": {"source": "a calculated one from the Open Quantum Materials Database", "space_group": "I4/m", "cell": {"a": 7.053, "c": 10.417}, "sites": [["Cd", "2a", 0, 0, 0], ["In", "4d", 0, 0.5, 0.25], ["Cr", "2b", 0, 0, 0.5], ["Cl", "4e", 0, 0, 0.2551], ["Cl", "8h", 0.2092, 0.3148, 0]]}}, "notes_on_the_results": {"notes": ["DFT reaches this structure both by itself and after a learned potential has taken the relaxation's first steps. No distortion of lower symmetry was looked for, except any that an order of spins or orbitals brings, so the crystal may be unstable against one.", "Through its 6 Cl, Cd shares edges with 8 In, and corners with 6 Cr. Through its 8 Cl, In shares edges with 4 Cd, 6 In and 4 Cr, and corners with 4 In. Through its 6 Cl, Cr shares edges with 8 In, and corners with 6 Cd.", "Occupations of the d shells' natural orbitals, out of 1 for each spin, with U = 1 eV on Cr: Cr, majority 0.99 × 3, 0.96, 0.28 and minority 0.17, 0.08, 0.06, 0.04 × 2.", "The electrons with a U may settle in several states, and this is the lowest that a search found in this cell.", "The band gap is indirect, from Γ to the zone-boundary point k = (0.5, 0.5, 0.5). Both edges of the gap belong to the majority spin. The least direct gap within one spin lies at the zone-boundary point k = (0.5, 0.5, 0.5). Here k is in the reciprocal axes of the conventional cell."]}, "run_times": {"relaxation_and_ground_state": ["The learned potential PET-OMat, first guess at the structure, which DFT may not use (10 atoms): 10 s on 4 vCPUs (Intel Xeon).", "r²SCAN+U+rVV10 single point, 7 runs (10 atoms, spin-polarised): from 14 s (3×3×3 k-mesh, light settings) to 36 s (4×4×4 k-mesh, light settings) on 4 vCPUs (Intel Xeon), summing to 3.1 min.", "r²SCAN+U+rVV10 single point, 4 runs (spin-polarised, light settings): from 12 s (20 atoms, 32 k-points) to 31 s (40 atoms, 16 k-points) on 16 vCPUs (Intel Xeon), summing to 75 s.", "r²SCAN+U+rVV10 search for the lowest filling of the orbitals, 3 runs (10 atoms, spin-polarised, light settings): from 22 s (2×2×2 k-mesh) to 52 s (16 k-points) on 4 vCPUs (Intel Xeon), summing to 1.8 min.", "r²SCAN+U+rVV10 relaxation, 6 runs (spin-polarised): from 16 s (10 atoms, 144 k-points, 2 steps) to 1.7 min (40 atoms, 64 k-points, 2 steps) on 16 vCPUs (Intel Xeon), summing to 4.4 min.", "r²SCAN+U+rVV10 single point with band energies, 2 runs (10 atoms, 256 k-points, spin-polarised): 15 s (bands at 25 k-points) and 23 s (bands at 53 k-points) on 16 vCPUs (Intel Xeon).", "Together these used 2.0 vCPU-hours."]}}